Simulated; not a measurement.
{"title": "A matched pair for the selective deposition of Mo: Mo(C₆H₆)₂, with no inhibitor, on oxidised W and on SiO₂", "precursor": "Mo(C₆H₆)₂ [bis(benzene)molybdenum]", "co-reactant": "H₂ [hydrogen]", "series": ["Selective deposition: Mo(C₆H₆)₂ [bis(benzene)molybdenum], with no inhibitor, on two surfaces. The first is each member in turn, and the second is amorphous SiO₂ with 4.1 OH per nm²", "Selective deposition: each precursor, with no inhibitor, on two surfaces. The first is amorphous WO₃ with 4.1 OH per nm² (a model of tungsten's native oxide), and the second is amorphous SiO₂ with 4.1 OH per nm²"], "method": "Plane-wave PAW DFT, on periodic slabs. Learned potentials quenched any glass and proposed the poses and paths, and r²SCAN+rVV10 refined the lowest, so it gives the structures, bond lengths and charges. The other functionals' energies are single points on those structures, with hybrids only where the slab has a gap. A lower pose or path may exist, and only a few sorts of first reaction were searched.", "known_errors": "Such calculations failed our test of whether they predict a measured selectivity. A kinetic rule, which we fixed beforehand, turned their energies into a call of growth on one surface, on the other, or with no selectivity. It was right for 22 of 50 published cases (44%), where always saying “no selectivity” is right for 25. Of the 25 selective cases it got 6 and had 3 backwards, and it called 9 of the other 25 selective. Where all the functionals agreed it was right for 19 of 38. On 24 further cases it got 11, as does that same guess. This tests the slabs, the energies and that rule together, and says nothing of any one energy's accuracy. The simpler comparisons of rates that are given here weren't tested themselves, and neither they nor the methods' agreement should be read as a forecast of whether or where a film grows. Each surface is one small, ideal patch, which is taken to stay as it is. A rate is that of the most reactive site that was found, however scarce, so a face with few such sites can seem as reactive as one with many. Steps, grain boundaries, dirt, later reactions, the precursor's decomposition in the gas and the growth of nuclei are left out, so a ratio of first steps' rates isn't a film's selectivity. This method's transition states missed our check against measurements: r²SCAN+rVV10 put 18 of 19, mostly of small molecules on silicon and metals, lower against the gas than experiments do, and was off by 0.38 eV on average (76% of their mean size, or 3.7 decades in a rate at 250 °C), and rev-vdW-DF2 by 0.30 eV (59%). A second check judged r²SCAN+rVV10's mean errors by pass marks that we fixed beforehand. Its measurements are mostly of small molecules, and its desorptions mostly of weakly bound ones, near 200 K. The 55 free-energy barriers to desorption from metals were 22% off, mostly too high, which passes, but is no better than guessing one value for all (rev-vdW-DF2 was 30% off, mostly too low, and misses). Without Au and Ag r²SCAN+rVV10's error is 32%, which would miss. The 31 on bare oxides and graphite were 18% off, which passes (rev-vdW-DF2 was 29% off, and misses). The 20 prefactors of desorption were 1.5 decades off, mostly too high, which only just passes, but is no better than guessing one value for all. The 16 free-energy barriers to a first reaction on metals were 26% off, mostly too low, which misses (rev-vdW-DF2 was 26% off, mostly too low, and misses). The 14 free-energy barriers to a layer's decomposition on metals were 51% off, mostly too high, which misses, and is no better than guessing one value for all (rev-vdW-DF2 was 50% off, and misses). The worst was four times too high, in a perfect layer that left its fragments no free site, and 3 more layers gave no value. The 10 chances that a precursor reacts at a collision were 4.2 decades off, too high in 8, which misses, and is no better than guessing one value for all (rev-vdW-DF2 was 4.0 decades off, too high in 8, and misses). About half of those references are our estimates from the dose that saturates a face, whereas the calculation is for its best site. The 12 chances that H₂ or CH₄ reacts at a collision with a metal were 1.6 decades off, too high in 12, which passes (rev-vdW-DF2 was 1.0 decades off, too high in 10, and passes). The 43 full layers' densities were 27% off, which misses. On metals the outcome was right for 42 of 43 molecules that react on heating, and 18 of 27 that leave whole, which misses. Another 5 of its slowest cases hadn't ended. No rate was checked for a precursor of Mo, Ru or Hf, on a native oxide, or for any precursor on a layer. The SiO₂ slab isn't in its lowest form. The values here count from the slab as it was prepared, unless they say otherwise.", "definitions": "Energies are electronic ones, in eV, with no zero-point term. A binding energy, a top and a reaction energy count from the surface and the molecule apart, and are negative where they lie lower. A reaction's top is its highest saddle, or what stands in for one, and its products may lie higher still. Its barrier is that top above the whole molecule's bound state, as it's given. No barrier was searched between that state and the gas or a path's start, so the desorption barrier is taken as the binding's size. A reaction's values are those of the site where its path was followed, and its product may lie lower at another. A table of the fastest reaction's rates takes each method's own fastest at each temperature. A star marks what is bound to the surface, and ·H a molecule or ligand that has taken up a hydrogen.", "rates": {"about": "Rates are by transition-state theory, from each named method's energies on r²SCAN+rVV10's structures, with a value for each temperature. The spread is the range of the methods' logarithms. rev-vdW-DF2 and optB88-vdW are close kin, so their agreement shows little. Gases are ideal, with their translation, rigid rotation, symmetry number and spin. Calculated vibrations are r²SCAN+rVV10's harmonic ones, of the whole molecule and of the surface's light atoms that it engages. A small imaginary one counts as real, and any under 50 cm⁻¹ is raised to that. Estimated vibrations come from a rule of ours, which turns a gas's rigid motions into soft vibrations and is fitted to calculated ones, so their prefactors are only typical ones. On 919 calculated states, most of them outside that fit, it misses the free energy's thermal part by 12% on average (about 13-fold in a rate at 280 °C), and by far more with bulky ligands, so it's shifted to match a like calculated state where there is one. Where H₂ meets a precursor's fragment, the estimate for a top or an added product is instead the median of the like calculated ones, which misses those by 7% on average. Every site is taken to cover 0.2 nm², to match the calculated one, to ignore its neighbours and to trap each molecule that strikes it while it's empty. Desorption follows from that by detailed balance. “At once” marks a constant over kT/h, about 10¹³ s⁻¹, where this theory fails and no spread is given. A reaction's rate is how fast an unreacted site is converted for good, if that were its only reaction. A product can fall back until its by-product leaves, or until a further step uses it up, which is assumed to take a second. Only the time that a site spends unreacted is counted, so a rate can exceed that step's. The rate includes the wait for a molecule, so it can't exceed the collisions, and methods that all reach that limit may still differ on the barrier. Tunnelling, other conformers and a weakly bound molecule's free gliding are left out, so the spread isn't the whole error. These are single steps on an ideal face, and not rates of growth.", "celsius": [150, 250, 350], "pressures_Pa": {"co-reactant": 100}}, "surfaces": {"oxidised W": {"is": "amorphous WO₃ with 4.1 OH per nm² (a model of tungsten's native oxide)", "note": "This is one patch of 1.5 nm² of one glass, whose sites differ from each other and from other patches'. All of its W is W(VI), where a real native oxide has lower oxides and the metal beneath it, which can take or give electrons.", "slab's_band_edges_from_the_vacuum_eV": {"r²SCAN+rVV10": {"highest_filled": -8.19, "lowest_empty": -5.36}, "HSE06-D3(BJ)": {"highest_filled": -8.97, "lowest_empty": -5.14}}}, "SiO₂": {"is": "amorphous SiO₂ with 4.1 OH per nm²", "note": "This is one patch of 1.5 nm² of one glass, whose sites differ from each other and from other patches'. It has strained small rings, and hollows about 5 Å deep.", "slab's_band_edges_from_the_vacuum_eV": {"r²SCAN+rVV10": {"highest_filled": -8.15, "lowest_empty": -1.93}, "HSE06-D3(BJ)": {"highest_filled": -9.09, "lowest_empty": -1.75}}}}, "precursor_on_the_clean_surfaces": {"oxidised W": {"cell": "1.46 nm², 105 atoms before the gas, 1×1 k-points and 540 eV", "doubts": ["Some of these results are doubtful; see the notes after them."], "whole_molecule": {"held_by": "its charge, as an ion, with no bond or hydrogen bond, going by distances", "shortest_distances_Å": {"its H to the face's O": 2.35}, "bader_charge_of_the_bound_molecule_e": 0.83, "binding_energy_eV": {"r²SCAN+rVV10": -1.5, "rev-vdW-DF2": -1.26, "optB88-vdW": -1.57, "HSE06-D3(BJ)": -1.41, "spread": "0.31 eV (21%)"}, "vibrations": "calculated", "desorption": {"log10_prefactor_per_second_at_250_C": 16.5, "log10_rate_constant_per_second": {"r²SCAN+rVV10": [0.5, 3.6, 5.6], "rev-vdW-DF2": [3.3, 5.8, 7.5], "optB88-vdW": [-0.4, 2.9, 5.0], "HSE06-D3(BJ)": [1.5, 4.4, 6.3], "spread": [3.7, 2.9, 2.5]}}}, "fastest_reaction_by_r²SCAN+rVV10_at_250_C": {"equation": "Mo(C₆H₆)₂ → Mo(C₆H₆)* + C₆H₆", "doubts": ["Some of these results are doubtful; see the notes after them."], "sort": "loss of its C₆H₆ to the gas", "lengths_at_its_top_Å": {"Mo–C, parting": 4.81, "Mo–O, forming": 1.83}, "barrier_eV": {"rev-vdW-DF2": 1.06, "optB88-vdW": 0.98, "HSE06-D3(BJ)": 1.42}, "top_eV": {"rev-vdW-DF2": -0.2, "optB88-vdW": -0.59, "HSE06-D3(BJ)": 0.0}, "reaction_energy_with_the_by_product_in_the_gas_eV": {"r²SCAN+rVV10": -0.72, "rev-vdW-DF2": -0.24, "optB88-vdW": -0.58, "HSE06-D3(BJ)": -0.73, "spread": "0.49 eV (68%)"}, "the_same_with_the_product_settled_to_a_lower_form_which_the_rates_do_not_use_eV": {"r²SCAN+rVV10": -0.93, "rev-vdW-DF2": -0.75, "optB88-vdW": -1.03, "HSE06-D3(BJ)": -0.85, "spread": "0.28 eV (30%)"}, "vibrations": "calculated and estimated", "log10_prefactor_per_second_at_250_C": 12.3, "notes_on_the_results": {"doubts": ["A constrained structure stands in for its transition state, so its rate is rough."]}}, "note_on_the_rates": "They take the molecule to wait as the bound ion, whose coverage isn't known. An empty site's rate, which is an upper limit, has a log10 of 1.1 at 250 °C in r²SCAN+rVV10.", "log10_rate_of_the_fastest_reaction_per_site_per_second": {"r²SCAN+rVV10": [0.4, 0.9], "rev-vdW-DF2": [-0.4, 0.4, 0.3], "optB88-vdW": [0.6, 2.8, 3.3], "HSE06-D3(BJ)": [-4.6, -1.8, -1.3]}, "other_reactions": [{"equation": "O–H* + Mo(C₆H₆)₂ → O–Mo(C₆H₆)(C₆H₆·H)*", "doubts": ["Some of these results are doubtful; see the notes after them."], "r²SCAN+rVV10": {"top_eV": -0.25}, "notes_on_the_results": {"doubts": ["At 250 °C its product mostly falls back.", "The total spin changes on its way, and that crossing wasn't calculated."]}}, {"equation": "Mo(C₆H₆)₂ → C₁₂H₁₁Mo* + H*, by C–H scission", "doubts": ["Some of these results are doubtful; see the notes after them."], "r²SCAN+rVV10": {"top_eV": 0.27, "reaction_energy_eV": -0.35}, "notes_on_the_results": {"doubts": ["At 250 °C its product mostly falls back.", "A stretch of its way has no located saddle, and a higher one may lie there."]}}], "notes_on_the_results": {"doubts": ["In r²SCAN+rVV10 both the bound molecule and the face have gained spin, so an electron has probably moved between them, and the binding includes that.", "The bound molecule is an ion, with a Bader charge of +0.8 e and no bond to the face.", "D3's coefficients for W switch near these structures, by a step of about 0.13 eV for each such atom, so HSE06-D3(BJ)'s values are less sure."]}}, "SiO₂": {"cell": "1.45 nm², 101 atoms before the gas, 1×1 k-points and 540 eV", "whole_molecule": {"held_by": "no bond or hydrogen bond, going by distances", "shortest_distances_Å": {"its Mo to the face's H": 2.81}, "bader_charge_of_the_bound_molecule_e": 0.11, "binding_energy_eV": {"r²SCAN+rVV10": -1.07, "rev-vdW-DF2": -0.94, "optB88-vdW": -1.21, "HSE06-D3(BJ)": -1.13, "ωB97M-V": -1.14, "spread": "0.27 eV (25%)"}, "vibrations": "calculated", "desorption": {"log10_prefactor_per_second_at_250_C": 16.7, "log10_rate_constant_per_second": {"r²SCAN+rVV10": [5.6, 7.7, 9.2], "rev-vdW-DF2": [7.2, 9.0, 10.2], "optB88-vdW": [4.0, 6.5], "HSE06-D3(BJ)": [4.9, 7.2, 8.7], "ωB97M-V": [4.8, 7.1, 8.6]}}}, "fastest_reaction_by_r²SCAN+rVV10_at_250_C": {"equation": "O–H* + Mo(C₆H₆)₂ → O–Mo(C₆H₆)(C₆H₆·H)*", "doubts": ["Some of these results are doubtful; see the notes after them."], "sort": "addition of the face's O–H to its C₆H₆ ligand and its Mo", "lengths_at_its_top_Å": {"O–H, parting": 3.29, "H–C, forming": 2.34, "Mo–O, forming": 2.79}, "bader_charge_of_the_gas's_atoms_at_its_end_e": 0.84, "barrier_eV": {"r²SCAN+rVV10": 1.08, "rev-vdW-DF2": 0.95, "optB88-vdW": 0.79, "HSE06-D3(BJ)": 1.28}, "top_eV": {"r²SCAN+rVV10": 0.0, "rev-vdW-DF2": 0.01, "optB88-vdW": -0.42, "HSE06-D3(BJ)": 0.15, "ωB97M-V": 0.07, "spread": "0.57 eV"}, "reaction_energy_eV": {"r²SCAN+rVV10": -1.01, "rev-vdW-DF2": -0.96, "optB88-vdW": -1.34, "HSE06-D3(BJ)": -0.91, "ωB97M-V": -0.94, "spread": "0.43 eV (43%)"}, "vibrations": "calculated", "log10_prefactor_per_second_at_250_C": 12.3, "notes_on_the_results": {"doubts": ["By r²SCAN+rVV10 at 250 °C its product mostly falls back, so its rate rests on the assumed further step, and would be higher if that is quicker.", "Another proposed path, which might be lower, came to nothing in DFT.", "Its reaction energy is that of a lower form of the product, to which no way was calculated."]}}, "log10_rate_of_the_fastest_reaction_per_site_per_second": {"r²SCAN+rVV10": [-3.1, -5.2, -6.6], "rev-vdW-DF2": [-3.7, -5.7, -7.0], "optB88-vdW": [0.4, -2.0, -4.0], "HSE06-D3(BJ)": [-4.4, -6.2, -7.5], "ωB97M-V": [-4.0, -5.9, -7.2], "spread": [4.8, 4.2, 3.5]}, "other_reactions": [{"equation": "Mo(C₆H₆)₂ → Mo(C₆H₆)* + C₆H₆", "no_result": "DFT followed it, but its top, its product or its rate was unsound, so its values are left out. As calculated it wasn't clearly faster than those that are given, though it might be."}]}}, "co_reactant_on_the_clean_surface": {"oxidised W": {"cell": "1.46 nm², 105 atoms before the gas, 1×1 k-points and 540 eV", "doubts": ["Some of these results are doubtful; see the notes after them."], "whole_molecule": {"held_by": "no bond or hydrogen bond, going by distances", "shortest_distances_Å": {"its H to the face's H": 2.03}, "bader_charge_of_the_bound_molecule_e": 0.01, "binding_energy_eV": {"r²SCAN+rVV10": -0.1, "rev-vdW-DF2": -0.09, "optB88-vdW": -0.11, "HSE06-D3(BJ)": -0.12, "ωB97M-V": -0.1, "spread": "0.03 eV (30%)"}, "vibrations": "calculated", "desorption": {"log10_rate_constant_per_second": {"r²SCAN+rVV10": ["at once", "at once", "at once"], "rev-vdW-DF2": ["at once", "at once", "at once"], "optB88-vdW": ["at once", "at once", "at once"], "HSE06-D3(BJ)": [12.9, 13.0, 13.0], "ωB97M-V": ["at once", "at once", "at once"]}}}, "fastest_reaction_by_r²SCAN+rVV10_at_250_C": {"equation": "OH* + H₂ → H* + H₂O", "doubts": ["Some of these results are doubtful; see the notes after them."], "sort": "condensation of its H–H with the face's O–H group", "lengths_at_its_top_Å": {"H–H, parting": 0.91, "H–O, forming": 1.34, "W–H, forming": 1.92}, "barrier_eV": {"rev-vdW-DF2": 1.65, "optB88-vdW": 1.72, "HSE06-D3(BJ)": 1.66, "ωB97M-V": 1.85}, "top_eV": {"rev-vdW-DF2": 1.56, "optB88-vdW": 1.61, "HSE06-D3(BJ)": 1.53, "ωB97M-V": 1.75}, "reaction_energy_with_the_by_product_in_the_gas_eV": {"r²SCAN+rVV10": 1.24, "rev-vdW-DF2": 1.17, "optB88-vdW": 1.23, "HSE06-D3(BJ)": 0.98, "ωB97M-V": 1.02, "spread": "0.26 eV (21%)"}, "vibrations": "calculated and estimated", "notes_on_the_results": {"doubts": ["A constrained structure stands in for its transition state, so its rate is rough."]}}, "other_reactions": [{"equation": "H₂ → H* + H*", "r²SCAN+rVV10": {"top_eV": 1.65, "reaction_energy_eV": 0.95}, "notes_on_the_results": {"doubts": ["At 250 °C its product mostly falls back."]}}], "notes_on_the_results": {"doubts": ["D3's coefficients for W switch near these structures, by a step of about 0.12 eV for each such atom, so HSE06-D3(BJ)'s values are less sure."]}}}, "co_reactant_on_what_the_precursor_leaves_at_250_C": {"oxidised W": {"the_fragment": "It's the product of Mo(C₆H₆)₂ → Mo(C₆H₆)* + C₆H₆. The fragment is taken as given. By r²SCAN+rVV10 at 250 °C and 10 Pa it forms at 10^0.4 s⁻¹ for each site. That first reaction has doubts of its own. An atom that is called the face's may be the fragment's.", "cell": "1.46 nm², 118 atoms before the gas, 1×1 k-points and 540 eV", "doubts": ["Some of these results are doubtful; see the notes after them."], "whole_molecule": {"held_by": "no bond or hydrogen bond, going by distances", "shortest_distances_Å": {"its H to the face's H": 2.07}, "bader_charge_of_the_bound_molecule_e": 0.01, "binding_energy_eV": {"r²SCAN+rVV10": -0.1, "rev-vdW-DF2": -0.1, "optB88-vdW": -0.12, "HSE06-D3(BJ)": -0.1, "spread": "0.02 eV (20%)"}, "vibrations": "calculated", "desorption": {"log10_rate_constant_per_second": {"r²SCAN+rVV10": ["at once", "at once", "at once"], "rev-vdW-DF2": ["at once", "at once", "at once"], "optB88-vdW": ["at once", "at once", 13.1], "HSE06-D3(BJ)": ["at once", "at once", "at once"]}}}, "fastest_reaction_by_r²SCAN+rVV10_at_250_C": {"equation": "Mo(C₆H₆)* + H₂ → Mo(H₂)* + C₆H₆", "sort": "displacement of the fragment's C₆H₆", "lengths_at_its_top_Å": {"Mo–C, parting": 3.57, "Mo–H, forming": 2.82}, "barrier_eV": {"r²SCAN+rVV10": 0.95, "rev-vdW-DF2": 0.79, "optB88-vdW": 0.72, "HSE06-D3(BJ)": 0.94, "spread": "0.23 eV (24%)"}, "top_eV": {"r²SCAN+rVV10": 0.86, "rev-vdW-DF2": 0.7, "optB88-vdW": 0.6, "HSE06-D3(BJ)": 0.83, "spread": "0.26 eV (30%)"}, "reaction_energy_with_the_by_product_in_the_gas_eV": {"rev-vdW-DF2": 0.97, "optB88-vdW": 1.05, "HSE06-D3(BJ)": 1.17}, "desorption_barrier_of_the_by_product_eV": {"r²SCAN+rVV10": 0.77, "rev-vdW-DF2": 0.63, "optB88-vdW": 0.75, "HSE06-D3(BJ)": 0.77, "spread": "0.14 eV (18%)"}, "vibrations": "calculated", "log10_prefactor_per_second_at_250_C": 13.3}, "log10_rate_of_the_fastest_reaction_per_site_per_second": {"r²SCAN+rVV10": [-6.3, -3.7, -2.1], "rev-vdW-DF2": [-3.9, -1.9, -0.6], "optB88-vdW": [-4.5, -2.1, -0.6], "HSE06-D3(BJ)": [-6.0, -3.5, -1.9], "spread": [2.4, 1.8, 1.5]}, "other_reactions": [{"equation": "Mo(C₆H₆)* + H₂ → MoH(C₆H₆)* + H*, with that H on an atom that held the fragment", "doubts": ["Some of these results are doubtful; see the notes after them."], "r²SCAN+rVV10": {"reaction_energy_eV": 0.52}, "notes_on_the_results": {"doubts": ["At 250 °C its product mostly falls back.", "Another proposed path, which might be lower, came to nothing in DFT.", "The total spin changes on its way, and that crossing wasn't calculated."]}}, {"equation": "Mo(C₆H₆)* + H₂ → MoH(C₆H₆·H)*, with further changes of bonds", "doubts": ["Some of these results are doubtful; see the notes after them."], "r²SCAN+rVV10": {"reaction_energy_eV": -0.08}, "notes_on_the_results": {"doubts": ["Its top is a constrained structure, and no saddle.", "At 250 °C its product mostly falls back.", "Bonds other than its own changed too, and the energies include that."]}}], "notes_on_the_results": {"doubts": ["D3's coefficients for W switch near these structures, by a step of about 0.13 eV for each such atom, so HSE06-D3(BJ)'s values are less sure."]}}, "SiO₂": {"the_fragment": "It's the product of O–H* + Mo(C₆H₆)₂ → O–Mo(C₆H₆)(C₆H₆·H)*. The fragment is taken as given. By r²SCAN+rVV10 at 250 °C and 10 Pa it forms at 10^-0.2 s⁻¹ for each site, and falls back at 10^5.0 s⁻¹. That first reaction has doubts of its own. ·H₂ marks a ligand that has taken up two hydrogens. An atom that is called the face's may be the fragment's.", "cell": "1.45 nm², 126 atoms before the gas, 1×1 k-points and 540 eV", "whole_molecule": {"held_by": "no bond or hydrogen bond, going by distances", "shortest_distances_Å": {"its H to the face's H": 2.26}, "bader_charge_of_the_bound_molecule_e": 0.0, "binding_energy_eV": {"r²SCAN+rVV10": -0.09, "rev-vdW-DF2": -0.09, "optB88-vdW": -0.11, "HSE06-D3(BJ)": -0.11, "ωB97M-V": -0.11, "spread": "0.02 eV"}, "vibrations": "calculated", "desorption": {"log10_rate_constant_per_second": {"r²SCAN+rVV10": ["at once", "at once", "at once"], "rev-vdW-DF2": ["at once", "at once", "at once"], "optB88-vdW": ["at once", "at once", 13.1], "HSE06-D3(BJ)": ["at once", "at once", 13.1], "ωB97M-V": ["at once", "at once", 13.1]}}}, "fastest_reaction_by_r²SCAN+rVV10_at_250_C": {"equation": "Mo(C₆H₆)(C₆H₆·H)* + H₂ → MoH(C₆H₆)(C₆H₆·H)* + H*, with that H on an atom that held the fragment, and then MoC₁₂H₁₄ leaves to the gas", "doubts": ["Some of these results are doubtful; see the notes after them."], "sort": "scission of its H–H bond across the fragment's bond to the face", "lengths_at_its_top_Å": {"H–H, parting": 0.75, "H–O, forming": 2.28, "Mo–H, forming": 2.45}, "barrier_eV": {"r²SCAN+rVV10": 0.69, "rev-vdW-DF2": 0.68, "optB88-vdW": 0.68, "HSE06-D3(BJ)": 0.66, "ωB97M-V": 0.68, "spread": "0.03 eV (4%)"}, "top_eV": {"r²SCAN+rVV10": 0.59, "rev-vdW-DF2": 0.6, "optB88-vdW": 0.57, "HSE06-D3(BJ)": 0.55, "ωB97M-V": 0.57, "spread": "0.05 eV (8%)"}, "reaction_energy_with_the_by_product_in_the_gas_eV": {"r²SCAN+rVV10": 1.17, "rev-vdW-DF2": 1.15, "optB88-vdW": 1.54, "HSE06-D3(BJ)": 1.14, "ωB97M-V": 1.25, "spread": "0.40 eV (34%)"}, "desorption_barrier_of_the_by_product_eV": {"r²SCAN+rVV10": 1.28, "rev-vdW-DF2": 1.19, "optB88-vdW": 1.52, "HSE06-D3(BJ)": 1.42, "ωB97M-V": 1.37, "spread": "0.33 eV (26%)"}, "vibrations": "calculated and estimated", "log10_prefactor_per_second_at_250_C": 11.7, "notes_on_the_results": {"doubts": ["Its by-product was taken away and the rest relaxed. A short scan of any bond that held it met nothing harder than the reaction itself, but no saddle was searched for, so the rate is an upper limit.", "A path with a saddle 0.29 eV lower was passed over, for its poorer product or its other stages."]}}, "log10_rate_of_the_fastest_reaction_per_site_per_second": {"r²SCAN+rVV10": [-4.4, -2.1, -0.9], "rev-vdW-DF2": [-4.2, -2.1, -1.0], "optB88-vdW": [-8.2, -5.2, -2.9], "HSE06-D3(BJ)": [-4.1, -1.8, -0.6], "ωB97M-V": [-5.3, -2.5, -0.9], "spread": [4.1, 3.4, 2.3]}, "other_reactions": [{"equation": "Mo(C₆H₆)(C₆H₆·H)* + H₂ → Mo(C₆H₆·H)(H₂)* + C₆H₆, with further changes of bonds, with the co-reactant's H–H bond parted", "doubts": ["Some of these results are doubtful; see the notes after them."], "r²SCAN+rVV10": {"top_eV": 1.06, "reaction_energy_with_the_by_product_in_the_gas_eV": 1.17}, "notes_on_the_results": {"doubts": ["Its top is a constrained structure, and no saddle.", "Bonds other than its own changed too, and the energies include that."]}}, {"equation": "Mo(C₆H₆)(C₆H₆·H)* + H₂ → MoH(C₆H₆)* + C₆H₆·H₂", "doubts": ["Some of these results are doubtful; see the notes after them."], "r²SCAN+rVV10": {"top_eV": 0.84}, "notes_on_the_results": {"doubts": ["One of its bonds parts where no saddle was located, so its saddle is that of another stage."]}}]}}, "comparison": {"about": "These are calculated steps on ideal slabs, and no forecast of whether or where a film grows, even where the methods agree. A rule that we built on such steps called 22 of 50 published cases of selective deposition rightly (44%), where always saying “no selectivity” gets 25. What follows comes from the same states as the rates above. The precursor's uptake is how often an empty site gains it for at least a second. Where the bound molecule stays that long, every collision is assumed to count, less any that a calculated saddle before that state turns back. Otherwise it's the collisions times the chance of its likeliest reaction that leaves its central atom there. It has a range where a product can fall back or carry that atom off, or where the whole molecule, if it ignored its neighbours, would fill most sites but leaves within a second, as the further step that uses that state up takes a second or no time. Where r²SCAN+rVV10 has a by-product leave within that second, its calculated exit is the further step, and gives no range.", "log10_of_the_precursor's_uptake_on_oxidised W_over_that_on_SiO₂": {"r²SCAN+rVV10": ["1.6 to 7.3", "1.4 to 9.4", "1.2 to 7.6"], "rev-vdW-DF2": ["0.8 to 7.9", "0.7 to 6.1", "0.6 to 7.3"], "optB88-vdW": ["0.0 to 3.4", "0.2 to 5.9", "0.2 to 7.3"], "HSE06-D3(BJ)": ["0.0 to 8.5", "0.0 to 7.9", "0.1 to 8.9"], "spread": [5.1, 3.5]}, "at_250_C": "By r²SCAN+rVV10, on oxidised W the precursor is taken up by reacting (Mo(C₆H₆)₂ → Mo(C₆H₆)* + C₆H₆), at very roughly 10^1 s⁻¹, or at about 10^4 s⁻¹ if the whole molecule, which is held as an ion, perhaps only one to a cell, but leaves within a second, is used up at once. On oxidised W the top is no saddle, so the rate is rough. On oxidised W that reaction may have an easier way than the one that is given, so the rate may be too low. On SiO₂ the precursor is taken up by reacting (O–H* + Mo(C₆H₆)₂ → O–Mo(C₆H₆)(C₆H₆·H)*), at about 10^-5 s⁻¹, or at about 10^0 s⁻¹ if that product, which can fall back, is used up at once. On SiO₂ that reaction may have an easier way than the one that is given, so the rate may be too low. Its calculated uptake is at least tenfold faster on oxidised W by r²SCAN+rVV10, but left undecided between the two by rev-vdW-DF2, optB88-vdW and HSE06-D3(BJ)."}}